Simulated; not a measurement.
{"material": "amorphous SiO₂/largely crystalline HfO₂ with an oxide layer of 75% Ba and 25% Po", "family": "dipole layers between amorphous silica and largely crystalline hafnia", "design": {"dopant": "Ba", "codopant": "Po", "share": 25}, "added_cations_1e14_per_cm2": {"Ba": 5.44, "Po": 1.81}, "method": "Learned potentials made this structure. NEP89 quenched the two films, and PET-MAD relaxed them, and then, with every mass set to 25 u, melted the middle of the stack at 5000 K, held it at 3200 K for 4.5 ps, cooled it to 1400 K in 9 ps and then to 100 K, and relaxed it. r²SCAN at 500 eV (PAW, Γ point, dipole correction) then relaxed it for up to 12 steps, towards 0.12 eV/Å. Atoms tagged 0 stayed where the potentials put them, and those tagged 2 moved as one body. The undoped stacks' and crystalline oxides' values were calculated beforehand in the DFT code, with the same PAW files. A threshold shift is the vacuum step of a blank, which is the same stack with a layer of HfO₂, less this stack's.", "check_against_measurements": "This method missed its check: for six elements, differences between mean shifts were 0.32 V off, where 0.25 was allowed and predicting no change gives 0.44. That supports a large change's direction, and not its size. The other quantities are unchecked. No measured shift was compared for Ba. No measured shift was compared for Po.", "limits": "There is no silicon channel, gate metal or fixed charge, and the layer was put at the interface by hand. The potentials have no explicit long-range electrostatics. PET-MAD's energies favour large dipoles more than r²SCAN's do, so it probably exaggerates differences between layers. The slab's free faces can set its gap. The melt's height is fixed by an assumed volume for each oxide, which the added thickness mostly repeats.", "note": "This is one small glass. Its step scatters from glass to glass by 0.6 to 1.2 V, depending on the layer, so only the mean of many is a prediction. A state's shares are as the DFT code divides it among the atoms, and another division would give other shares.", "zero_of_the_shifts": "The blank only adds HfO₂ to HfO₂, which should shift nothing, yet its vacuum step lies 0.26 ± 0.05 V from that of the stack with no layer, for an unknown cause. So the zero of these shifts is unsure by about that much, and those from the blank were mostly more negative than the measured ones.", "threshold_shift_of_all_cells_V": {"mean": -1.208, "standard_error": 0.083, "cells": 128, "mean_from_the_stack_with_no_layer": -0.944}, "r2SCAN": {"vacuum_step_hafnia_less_silica_eV": 0.095, "slab_gap_eV": 3.527, "highest_filled_state_shares": {"O": 0.93, "Si": 0.0, "Hf": 0.07, "Ba": 0.0, "Po": 0.0}, "lowest_empty_state_shares": {"O": 0.48, "Si": 0.05, "Hf": 0.08, "Ba": 0.02, "Po": 0.36}, "threshold_shift_V": -1.713, "largest_force_left_eV_per_angstrom": 0.118, "dopants": {"Ba": {"effective_coordination_number": 6.29, "oxygen_bond_angstrom": 2.741, "share_of_its_oxygens_on_Si": 0.55, "share_of_its_oxygens_on_Hf": 0.52}, "Po": {"effective_coordination_number": 3.47, "oxygen_bond_angstrom": 2.081, "share_of_its_oxygens_on_Si": 0.12, "share_of_its_oxygens_on_Hf": 0.62}}, "Si_O_Si_bridges": 42, "oxygens_on_one_Si": 12, "O_O_bonds": 0}, "structure_from_the_learned_potentials": {"cell_angstrom": [10.5, 10.5, 30.0], "elements": "O O O O O O Si Si O Si Si O Si Si O O O Si O O O O O Si O Si O O O O O O Si O O Si Si Si O Si O O O O Si O O O Si O O Si Si Si O Si O O O Si O Si O O O Si O O O Si O O O Hf O Hf O O Hf O O O O O Hf Hf O O O O O O Hf O Hf O O O O Hf O O O O O O Hf Hf Hf Hf O O Hf O O O Hf Hf O O O Hf O O O Hf Hf Hf O Hf O O O Hf Hf O O Hf O O O O O Hf O O O O O Ba Po Ba O O O Ba Ba O Ba O Ba Po", "tags": "010010110101110000001111100001100101110110010101000011100010001111111111211221122212122212112112111122211112121122222122212122222121121112112111111111111111111111", "positions_angstrom": [[6.141, 8.973, 7.604], [9.743, 5.755, 10.679], [9.391, 1.949, 9.364], [10.166, 5.298, 6.558], [1.019, 7.586, 10.088], [6.963, 2.756, 8.717], [8.389, 3.202, 9.474], [2.578, 7.677, 18.341], [1.742, 6.793, 5.786], [4.314, 8.806, 10.849], [8.683, 5.002, 7.164], [5.543, 10.042, 14.099], [8.448, 3.908, 12.647], [1.823, 9.546, 12.866], [5.403, 3.307, 6.759], [3.148, 7.397, 7.963], [1.824, 9.548, 8.287], [3.17, 6.574, 6.558], [3.683, 3.306, 8.737], [4.172, 9.455, 9.354], [5.635, 9.435, 11.612], [7.686, 2.887, 13.586], [8.674, 7.832, 11.597], [3.053, 3.929, 10.138], [4.536, 7.21, 10.616], [0.199, 6.823, 6.308], [8.494, 9.266, 6.88], [4.538, 7.1, 5.83], [6.724, 8.22, 5.309], [2.515, 2.716, 11.061], [1.959, 3.377, 13.511], [7.877, 6.436, 6.943], [0.592, 8.653, 8.874], [1.837, 4.999, 9.806], [10.077, 9.801, 9.358], [9.03, 0.414, 9.915], [0.848, 6.048, 10.621], [6.312, 8.978, 13.124], [7.638, 0.006, 9.118], [8.314, 6.291, 11.313], [1.921, 0.73, 12.904], [3.407, 5.007, 6.81], [8.854, 4.558, 8.738], [1.357, 5.744, 12.163], [5.357, 8.448, 6.247], [8.065, 5.472, 12.693], [4.016, 9.436, 6.589], [4.257, 2.119, 12.953], [8.147, 7.855, 6.098], [7.968, 3.675, 6.479], [6.979, 1.038, 6.771], [7.304, 10.127, 7.592], [2.739, 2.188, 12.628], [5.334, 5.866, 10.181], [2.061, 8.668, 14.194], [4.506, 4.257, 7.726], [0.11, 7.644, 7.71], [5.345, 5.358, 8.639], [6.081, 7.443, 13.263], [3.329, 9.028, 8.038], [9.567, 7.525, 5.33], [6.842, 2.643, 7.107], [8.103, 3.478, 11.058], [8.724, 0.569, 11.446], [2.957, 9.076, 11.74], [9.284, 8.538, 12.926], [4.366, 4.693, 10.884], [6.355, 10.478, 16.829], [6.919, 6.08, 10.49], [0.945, 4.689, 13.371], [9.677, 7.641, 14.194], [4.078, 7.21, 18.735], [10.379, 3.615, 24.689], [6.874, 0.483, 18.994], [8.785, 4.272, 19.073], [10.377, 10.305, 23.164], [5.128, 9.187, 22.876], [6.634, 7.328, 20.376], [5.056, 8.495, 20.68], [5.127, 6.465, 22.677], [5.128, 3.935, 22.867], [6.875, 3.616, 24.687], [1.4, 4.232, 18.793], [8.627, 9.19, 22.871], [5.028, 3.413, 20.442], [6.877, 5.054, 23.157], [10.38, 6.421, 24.629], [10.375, 1.172, 24.641], [5.437, 4.673, 18.943], [1.626, 9.185, 22.872], [1.423, 7.021, 19.346], [3.429, 4.58, 21.053], [1.626, 7.713, 24.261], [3.22, 10.104, 21.06], [5.067, 6.182, 17.27], [8.628, 3.94, 22.875], [4.495, 4.817, 16.011], [1.147, 5.558, 14.699], [5.269, 7.702, 16.043], [0.683, 7.53, 15.63], [5.135, 1.214, 22.68], [8.627, 6.467, 22.674], [3.374, 8.861, 24.691], [4.228, 1.501, 15.906], [5.074, 9.771, 19.111], [6.891, 4.46, 21.09], [7.274, 5.633, 19.452], [1.627, 2.466, 24.266], [8.477, 8.55, 20.635], [5.127, 7.714, 24.264], [10.251, 6.441, 17.038], [10.059, 3.868, 13.003], [10.379, 5.052, 23.158], [3.378, 6.418, 24.633], [1.632, 6.462, 22.675], [10.376, 8.862, 24.688], [3.377, 10.299, 23.163], [3.477, 0.653, 19.289], [6.876, 6.422, 24.632], [6.878, 8.863, 24.69], [8.628, 1.22, 22.68], [1.624, 3.468, 20.609], [1.629, 3.933, 22.871], [0.116, 1.761, 16.152], [3.378, 3.612, 24.688], [3.378, 5.051, 23.158], [8.626, 7.717, 24.259], [5.129, 2.468, 24.262], [3.38, 1.17, 24.632], [8.826, 3.082, 20.771], [1.623, 1.213, 22.683], [6.84, 9.848, 21.058], [2.334, 9.208, 18.88], [6.878, 10.305, 23.165], [10.429, 5.62, 18.861], [10.348, 9.285, 21.045], [8.261, 9.441, 18.912], [8.628, 2.467, 24.266], [5.133, 1.869, 18.894], [10.462, 4.758, 21.053], [6.882, 1.173, 24.64], [7.278, 1.984, 20.282], [3.245, 2.218, 20.5], [1.776, 8.539, 20.831], [2.392, 7.379, 16.775], [10.448, 9.335, 16.337], [3.416, 7.609, 21.235], [7.032, 6.116, 17.513], [8.342, 1.331, 17.757], [6.149, 1.574, 11.552], [4.592, 10.024, 15.962], [6.399, 2.802, 16.237], [7.933, 9.42, 13.408], [2.017, 1.228, 18.104], [9.02, 6.835, 19.701], [9.736, 1.157, 13.88], [7.899, 8.266, 16.443], [0.018, 2.175, 20.431], [3.979, 6.384, 13.97], [0.177, 9.373, 12.533], [2.326, 3.245, 16.463], [10.382, 0.553, 17.707]]}, "structure_after_r2SCAN": {"cell_angstrom": [10.5, 10.5, 30.0], "elements": "O O O O O O Si Si O Si Si O Si Si O O O Si O O O O O Si O Si O O O O O O Si O O Si Si Si O Si O O O O Si O O O Si O O Si Si Si O Si O O O Si O Si O O O Si O O O Si O O O Hf O Hf O O Hf O O O O O Hf Hf O O O O O O Hf O Hf O O O O Hf O O O O O O Hf Hf Hf Hf O O Hf O O O Hf Hf O O O Hf O O O Hf Hf Hf O Hf O O O Hf Hf O O Hf O O O O O Hf O O O O O Ba Po Ba O O O Ba Ba O Ba O Ba Po", "tags": "010010110101110000001111100001100101110110010101000011100010001111111111211221122212122212112112111122211112121122222122212122222121121112112111111111111111111111", "positions_angstrom": [[6.141, 8.973, 7.604], [9.738, 5.76, 10.653], [9.391, 1.949, 9.364], [10.166, 5.298, 6.558], [1.023, 7.588, 10.073], [6.963, 2.756, 8.717], [8.384, 3.199, 9.478], [2.588, 7.686, 18.168], [1.742, 6.793, 5.786], [4.336, 8.806, 10.835], [8.683, 5.002, 7.164], [5.583, 10.064, 14.012], [8.457, 3.92, 12.639], [1.807, 9.567, 12.779], [5.403, 3.307, 6.759], [3.148, 7.397, 7.963], [1.824, 9.548, 8.287], [3.17, 6.574, 6.558], [3.683, 3.306, 8.737], [4.172, 9.455, 9.354], [5.669, 9.43, 11.553], [7.692, 2.9, 13.575], [8.65, 7.85, 11.494], [3.023, 3.941, 10.112], [4.526, 7.208, 10.602], [0.199, 6.823, 6.308], [8.494, 9.266, 6.88], [4.538, 7.1, 5.83], [6.724, 8.22, 5.309], [2.427, 2.735, 11.0], [1.94, 3.367, 13.456], [7.877, 6.436, 6.943], [0.592, 8.653, 8.874], [1.823, 5.017, 9.736], [10.077, 9.801, 9.358], [9.032, 0.415, 9.913], [0.843, 6.043, 10.589], [6.34, 8.97, 13.067], [7.638, 0.006, 9.118], [8.304, 6.293, 11.29], [1.862, 0.744, 12.816], [3.407, 5.007, 6.81], [8.854, 4.558, 8.738], [1.373, 5.724, 12.109], [5.357, 8.448, 6.247], [8.077, 5.485, 12.677], [4.016, 9.436, 6.589], [4.197, 2.091, 12.86], [8.147, 7.855, 6.098], [7.968, 3.675, 6.479], [6.979, 1.038, 6.771], [7.304, 10.127, 7.592], [2.682, 2.187, 12.55], [5.316, 5.856, 10.187], [2.048, 8.703, 14.107], [4.506, 4.257, 7.726], [0.11, 7.644, 7.71], [5.345, 5.358, 8.639], [6.102, 7.438, 13.188], [3.329, 9.028, 8.038], [9.567, 7.525, 5.33], [6.842, 2.643, 7.107], [8.105, 3.486, 11.052], [8.736, 0.564, 11.442], [2.976, 9.094, 11.697], [9.298, 8.547, 12.812], [4.326, 4.697, 10.871], [6.523, 10.561, 16.687], [6.904, 6.053, 10.482], [0.949, 4.691, 13.331], [9.706, 7.608, 14.038], [4.086, 7.234, 18.585], [10.396, 3.677, 24.453], [6.888, 0.524, 18.887], [8.785, 4.306, 18.85], [10.395, 10.367, 22.927], [5.145, 9.249, 22.64], [6.645, 7.395, 20.129], [5.044, 8.525, 20.466], [5.144, 6.527, 22.441], [5.146, 3.997, 22.631], [6.893, 3.678, 24.45], [1.426, 4.248, 18.601], [8.645, 9.252, 22.634], [5.079, 3.41, 20.24], [6.895, 5.116, 22.921], [10.397, 6.483, 24.392], [10.393, 1.234, 24.404], [5.471, 4.658, 18.715], [1.644, 9.247, 22.636], [1.43, 7.037, 19.165], [3.453, 4.596, 20.83], [1.644, 7.775, 24.024], [3.251, 10.126, 20.826], [5.065, 6.215, 17.11], [8.646, 4.002, 22.638], [4.468, 4.898, 15.833], [1.167, 5.564, 14.64], [5.27, 7.769, 15.928], [0.666, 7.592, 15.522], [5.152, 1.276, 22.443], [8.645, 6.53, 22.438], [3.392, 8.923, 24.455], [4.336, 1.578, 15.838], [5.089, 9.79, 18.855], [6.918, 4.565, 20.871], [7.297, 5.691, 19.242], [1.645, 2.528, 24.029], [8.5, 8.579, 20.424], [5.144, 7.776, 24.027], [10.218, 6.488, 16.89], [10.063, 3.88, 12.97], [10.397, 5.114, 22.921], [3.395, 6.48, 24.396], [1.649, 6.524, 22.438], [10.393, 8.924, 24.451], [3.395, 10.361, 22.926], [3.488, 0.673, 19.072], [6.894, 6.484, 24.395], [6.895, 8.925, 24.453], [8.646, 1.282, 22.443], [1.655, 3.476, 20.42], [1.647, 3.995, 22.634], [0.061, 1.849, 16.098], [3.396, 3.675, 24.452], [3.396, 5.113, 22.922], [8.644, 7.78, 24.023], [5.146, 2.53, 24.025], [3.397, 1.233, 24.396], [8.814, 3.121, 20.556], [1.641, 1.275, 22.446], [6.857, 9.914, 20.817], [2.346, 9.223, 18.668], [6.895, 10.367, 22.928], [10.446, 5.619, 18.683], [10.366, 9.341, 20.811], [8.299, 9.475, 18.71], [8.645, 2.529, 24.03], [5.157, 1.883, 18.68], [10.471, 4.778, 20.821], [6.899, 1.235, 24.404], [7.144, 2.11, 20.196], [3.274, 2.236, 20.284], [1.779, 8.558, 20.636], [2.407, 7.375, 16.605], [10.422, 9.387, 16.172], [3.425, 7.647, 21.047], [7.035, 6.078, 17.281], [8.406, 1.479, 17.838], [6.198, 1.564, 11.688], [4.728, 10.126, 15.918], [6.494, 2.978, 16.348], [7.958, 9.406, 13.34], [1.986, 1.258, 17.956], [9.042, 6.866, 19.504], [9.728, 1.133, 13.894], [7.915, 8.25, 16.296], [0.002, 2.205, 20.199], [3.898, 6.513, 13.906], [0.188, 9.366, 12.401], [2.37, 3.262, 16.31], [10.371, 0.622, 17.632]]}, "run_times": ["melt and quench of 2 cells with the learned potential PET-MAD, 64 runs (162 atoms): 1,970 to 12,846 s each on 4 vCPUs (AMD EPYC, Intel Xeon).", "r²SCAN relaxation, 128 runs (162 atoms): 371 to 2,532 s each on 16 vCPUs (AMD EPYC, Intel Xeon).", "HSE06 single point, 4 runs (162 atoms): 584 to 1,464 s each on 16 vCPUs (AMD EPYC, Intel Xeon)."]}